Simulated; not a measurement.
{"formula": "YNiZn11", "space_group": "C2/m", "property": "plasma frequency and Fermi velocity", "method": {"name": "r²SCAN", "program": "The DFT code and BoltzTraP2 26.3.1", "known_error": "In our tests on 28 metals, its plasma frequencies missed the measured ones by 13% in the median and were mostly too high, most of all in the magnets Fe and FeSn, at 1.7 and 2.6 times the measured."}, "notes": ["BoltzTraP2 interpolated the bands from 6422 irreducible k-points. The sums over the Fermi surface are at 300 K, without spin–orbit coupling. The plasma frequency is Drude's, unscreened. All electrons are taken to have one mean free path λ, which isn't calculated. Correlations that make electrons heavier are left out."], "values": {"plasma_frequency_eV": 5.04, "rms_fermi_velocity_1e5_m_per_s": 6.18, "resistivity_times_mean_free_path_1e-16_ohm_m2": 13.0, "lowest_plasma_frequency_eV": 4.66, "highest_plasma_frequency_eV": 5.58, "resistivity_times_mean_free_path_along_best_axis_1e-16_ohm_m2": 11.6, "resistivity_times_mean_free_path_along_worst_axis_1e-16_ohm_m2": 14.1}, "structure": {"cell": {"a": 5.007, "b": 12.371, "c": 6.662, "beta": 111.98}, "sites": [["Y", "2a", 0, 0, 0], ["Ni", "2d", 0, 0.5, 0.5], ["Zn", "2c", 0, 0, 0.5], ["Zn", "4e", 0.25, 0.25, 0], ["Zn", "8j", 0.105, 0.3924, 0.2217], ["Zn", "8j", 0.1956, 0.1727, 0.3586]], "relaxed_in": "r²SCAN", "starting_structure": "a calculated one from the Alexandria database"}, "ground_state": {"method": "r²SCAN", "program": "dft", "energy_above_hull_meV_per_atom": 21, "magnetic_order": "none"}, "notes_on_the_results": {"notes": ["The plasma frequency is 5.58 eV at 5° from a, 4.82 at 5° from the normal to the ab plane and 4.66 along b, with a root mean square of 5.04. On their own k-mesh, these sums have 0.37 states per eV and atom at the Fermi level.", "The resistivity times λ is 11.6 × 10⁻¹⁶ Ω m² at 9° from a, 13.6 at 9° from the normal to the ab plane and 14.1 along b, with a harmonic mean of 13.0."]}, "run_times": {"this_property": ["r²SCAN single point with band energies, 13 runs (13 atoms, 240 k-points): from 9 s (bands at 124 k-points) to 56 s (bands at 1,605 k-points) on 16 vCPUs (AMD EPYC), summing to 7.8 min.", "BoltzTraP2, band interpolation and Boltzmann transport, 4 runs (13 atoms, 7 bands): from 9 s (124 irreducible k-points) to 31 s (2,390 irreducible k-points) on 4 vCPUs (Intel Xeon), summing to 59 s.", "BoltzTraP2, band interpolation and Boltzmann transport (13 atoms, 7 bands, 6,422 irreducible k-points): 1.7 min on 32 vCPUs (AMD EPYC).", "Together these used 3.0 vCPU-hours."]}}